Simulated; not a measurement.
{"formula": "Sr2Pd3AuGe4", "space_group": "P-4m2", "property": "plasma frequency and Fermi velocity", "method": {"name": "r²SCAN", "program": "The DFT code and BoltzTraP2 26.3.1", "known_error": "In our tests on 28 metals, its plasma frequencies missed the measured ones by 13% in the median and were mostly too high, most of all in the magnets Fe and FeSn, at 1.7 and 2.6 times the measured."}, "notes": ["BoltzTraP2 interpolated the bands from 252 irreducible k-points. The sums over the Fermi surface are at 300 K, without spin–orbit coupling. The plasma frequency is Drude's, unscreened. All electrons are taken to have one mean free path λ, which isn't calculated. Correlations that make electrons heavier are left out."], "values": {"plasma_frequency_eV": 4.94, "rms_fermi_velocity_1e5_m_per_s": 6.64, "resistivity_times_mean_free_path_1e-16_ohm_m2": 13.9, "lowest_plasma_frequency_eV": 3.21, "highest_plasma_frequency_eV": 5.61, "resistivity_times_mean_free_path_along_best_axis_1e-16_ohm_m2": 10.6, "resistivity_times_mean_free_path_along_worst_axis_1e-16_ohm_m2": 37.9}, "structure": {"cell": {"a": 4.433, "c": 10.251}, "sites": [["Sr", "2g", 0, 0.5, 0.2538], ["Pd", "1a", 0, 0, 0], ["Pd", "2g", 0, 0.5, 0.6228], ["Au", "1b", 0.5, 0.5, 0], ["Ge", "1c", 0.5, 0.5, 0.5], ["Ge", "1d", 0, 0, 0.5], ["Ge", "2g", 0, 0.5, 0.8693]], "relaxed_in": "r²SCAN", "starting_structure": "a calculated one from the Alexandria database"}, "ground_state": {"method": "r²SCAN", "program": "dft", "energy_above_hull_meV_per_atom": 24, "magnetic_order": "none"}, "notes_on_the_results": {"notes": ["The plasma frequency is 5.61 eV in the ab plane and 3.21 along c, with a root mean square of 4.94. On their own k-mesh, these sums have 0.43 states per eV and atom at the Fermi level.", "The resistivity times λ is 10.6 × 10⁻¹⁶ Ω m² in the ab plane and 37.9 along c, with a harmonic mean of 13.9."]}, "run_times": {"this_property": ["r²SCAN single point with band energies (10 atoms, 256 k-points, bands at 50 k-points): 35 s on 4 vCPUs (AMD EPYC).", "r²SCAN single point with band energies, 4 runs (10 atoms, 256 k-points): from 16 s (bands at 115 k-points) to 42 s (bands at 320 k-points) on 16 vCPUs (AMD EPYC), summing to 2.1 min.", "BoltzTraP2, band interpolation and Boltzmann transport, 3 runs (10 atoms, 7 bands): from 5 s (50 irreducible k-points) to 7 s (115 irreducible k-points) on 4 vCPUs (AMD EPYC), summing to 18 s.", "Together these used 37 vCPU-minutes."]}}